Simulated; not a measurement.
{"property": "core-level binding energies and their shifts (XPS)", "surface": "amorphous HfO₂ with 6.7 OH per nm²", "species": "benzaldehyde (benzaldehyde), adsorbed whole. Its O is bonded to 1 Hf of the surface.", "structure_from": "r²SCAN+rVV10 in our DFT code relaxed it, after a search with a learned potential. It's the lowest structure found in which the adsorbate stays whole, and its reactions, which may lead lower, weren't searched for. In that functional it lies at -1.41 eV from the clean slab and the free adsorbate.", "series": ["Core levels after adsorption of aldehydes and ketones on amorphous HfO₂ with 6.7 OH per nm², changing the groups on the carbonyl", "Core levels after adsorption of substituted benzenes on amorphous HfO₂ with 6.7 OH per nm², changing the substituent", "Core levels after adsorption of benzaldehyde on hydroxylated amorphous oxides, changing the oxide"], "slab": "The slab was cut from a glass that the learned potential PET-MAD-S 1.6 quenched from the melt, and that r²SCAN+rVV10 relaxed to zero stress. Its lower part is held, and carries three split water molecules. That potential placed the water, and annealed the slab, and r²SCAN+rVV10 then chose among several forms. Here its cell has 64 O, 28 Hf, 20 H and 7 C in all, on 1.19 nm², which makes 0.84 of the added species per nm². This is one patch of 1.2 nm² of one glass, whose sites differ from each other and from other patches'.", "definition": "A binding energy is the energy that takes one electron out of that atom's core shell, with the other electrons relaxed and the nuclei held, as in the main line of an X-ray photoelectron spectrum (XPS). It counts from the clean face's vacuum level, with the substrate's own lines held where they are on the clean face, as spectra are aligned in practice. A measured spectrum counts from the sample's Fermi level, and so lies several eV lower, so it's the distances between the lines here, the substrate's included, that compare with one. A shift is this line less the other, so that a positive one is a higher binding energy. Its initial-state part is the change in the depth of the shell's Kohn–Sham level without a hole, and its final-state part is the rest, which is negative where the hole is better screened. Satellites, multiplets and vibrations are left out.", "method": "Plane-wave PAW DFT in VASP 6.6.1, in r²SCAN, HSE06 and PBEsol, all on that one structure, with a cutoff of 450 eV, real-space projectors, Gaussian smearing of 0.05 eV, the Γ point, and the Coulomb kernel cut off across the vacuum. The PAW files are O, Hf_sv_GW, H and C. Each energy is the difference of two self-consistent total energies, with and without the hole (ΔSCF). The hole is spherical and has no spin, and the rest of the core is frozen. The runs have no spin. The electron leaves the slab. Our own classical correction turns the thin slab, with a hole in every cell, into a thick solid with one hole. It treats the hole as a charge in a layered dielectric (after Komsa and Pasquarello, Phys. Rev. Lett. 110, 095505, 2013), whose permittivity is the slab's own answer to a field in r²SCAN. With a hole the bands' fillings are held, with few or no empty bands, so VASP's warnings of too few bands and of their order are expected. The energy is minimised until a step gains under 3 meV, or for at most 16 steps (twice, if those still gain over 30), in PBEsol from the ground state's orbitals, and then in each other functional from the last one's. That aims at the state which grows out of the ground state, though where the hole pulls an empty level down, electrons can drift into it. Charges are Bader's, from critic2, and count the hole's own. They're only a rough guide to a shift, since a hole makes its atom's basin swell, and the border between two atoms of one element moves easily. So a species' gain of Bader electrons overstates what the hole draws from the slab, most of all where its atom is bonded to the surface. A bond here is a distance within about 0.4 Å of the sum of two covalent radii.", "scale": "The calculation gives only differences, so each functional is made to match one measured line of each element, which no shift depends on: O 1s at 539.9 eV in H2O gas (as given by Ozaki et al., 2016); C 1s at 290.84 eV in CH4 gas (as given by Wang and Chong, 2025); Hf 4f7/2 at 14.2 eV from the Fermi level in hafnium (as given by the X-Ray Data Booklet), with HSE06 made to match r²SCAN on HfCl4 gas instead. ", "known_errors": "Our lab check was on OH, water and small molecules on oxides, half of them on TiO₂. r²SCAN missed 14 measured shifts between two lines of one element in one sample by 0.30 eV on average, or 11% of their mean size (HSE06 by 0.31 eV and PBEsol by 0.29 eV), and by 1.1 at most, and had the right sign in 14 of the 14 of 0.2 eV or more. It missed 4 distances between lines of unlike elements by 0.34 eV on average, or 0.16% (HSE06 by 0.26 eV and PBEsol by 0.53 eV), and by 0.5 at most. That met our own marks. It had no case like this one, with such a species on this sort of substrate, so these values' errors may be larger. A transition metal's own line in a compound is less sure: r²SCAN missed 6 measured shifts of Ti, Cr, Fe and Co between gases by 0.45 eV on average, or 18% (HSE06 by 0.30 eV). The scale of Hf is set in a metallic crystal, and carries over to other materials less well. On such scales r²SCAN's binding energies of gases were off from measurements by -0.1 to +0.1 eV for Sn, -1.2 to -0.3 eV for Ti, -1.1 to -0.3 eV for Cr, +0.3 to +0.4 eV for Fe and +0.2 to +0.9 eV for Co (at most 0.3%), and no other element was tested. A distance between such a line and another element's has that error too, and shifts between like compounds should be surer. On the molecules by which we chose the PAW files, r²SCAN's shifts differed on average from those of all-electron PySCF, whose whole core relaxes, by 0.03 eV for O (2%; 8 molecules; 0.05 eV in the final-state part alone), 0.05 eV for C (1%; 10 molecules; 0.03 eV in the final-state part alone) and 0.04 eV for Hf (2%; 3 molecules; 0.25 eV in the final-state part alone). In tests on a few insulators and semiconductors, a line moved by 0.03 eV on average and 0.16 at most with the holes twice as far apart, at the same coverage (21 holes, in PBEsol); by 0.03 eV on average and 0.10 at most with a thicker slab (9 holes, in PBEsol); by 0.01 eV on average and 0.08 at most with a finer k-mesh (15 holes, in PBEsol); by 0.03 eV on average and 0.13 at most with a cutoff of 600 eV and exact projectors (9 holes, in r²SCAN). Between our thin slabs of one compound, the distance of the substrate's own lines from each other varies by up to about 0.4 eV (0.7 in SrTiO₃). No shift of a surface species from a free molecule was checked against measurements, and such a one also has the error of the face's vacuum level. The lines are for this coverage, and include the field of the species in the other cells. In three PBEsol tests outside metals, a quarter of the coverage moved a line by 0.14 to 0.37 eV, or 14 to 27% of the species' change to the vacuum level. A line also depends on its structure: bonds 0.02 Å shorter moved one molecule's Hf 4f by 0.22 eV.", "substrate": {"about": "Its own lines are of a hole on one atom near the clean slab's middle, which is only 6 Å under its outermost atoms, moved by their initial-state shifts to the mean of that element's atoms there.", "binding_energy_eV": {"Hf 4f7/2": {"r²SCAN": 20.53, "HSE06": 20.5, "PBEsol": 20.19}, "O 1s": {"r²SCAN": 534.35, "HSE06": 534.35, "PBEsol": 534.51}}, "standard_deviation_of_those_atoms'_levels_in_r²SCAN_eV": {"Hf": 0.2, "O": 0.3}, "electronic_permittivity_in_the_slab's_middle_in_r²SCAN": 4.4, "change_of_the_vacuum_level_from_the_clean_face's_in_r²SCAN_eV": -0.47}, "lines": [{"line": "O 1s", "atom": "O1", "which_is": "O in benzaldehyde, bonded to C, and to Hf of the surface", "atoms_like_it_with_itself": 1, "bond_lengths_ang": {"C": [1.23], "surface Hf": [2.36]}, "height_over_the_clean_face's_outermost_heavy_atom_ang": -1.5, "binding_energy_eV": {"r²SCAN": 537.11, "HSE06": 537.12, "PBEsol": 537.1}, "shifts": [{"from": "the substrate's own line", "eV": {"r²SCAN": 2.76, "HSE06": 2.77, "PBEsol": 2.59}, "initial-state_part_in_r²SCAN_eV": 2.14, "final-state_part_in_r²SCAN_eV": 0.62}, {"from": "free benzaldehyde's O bonded to C", "eV": {"r²SCAN": -0.29, "HSE06": -0.28, "PBEsol": -0.4}, "initial-state_part_in_r²SCAN_eV": 1.07, "final-state_part_in_r²SCAN_eV": -1.36}], "in_r²SCAN": {"bader_charge_without_and_with_the_hole_e": [-1.19, -0.72], "species'_gain_of_bader_electrons_with_the_hole": 0.17, "correction_for_the_hole's_images_already_included_eV": 2.73}}, {"line": "C 1s", "atom": "C2", "which_is": "C in benzaldehyde, bonded to H, O and C", "atoms_like_it_with_itself": 1, "bond_lengths_ang": {"H": [1.1], "O": [1.23], "C": [1.45]}, "height_over_the_clean_face's_outermost_heavy_atom_ang": -1.2, "rerun": "So r²SCAN and HSE06 were run again from r²SCAN's own ground state, which stops sooner, with less of that transfer, and those are the values here. Where a transfer is real, the first value may be the better one. PBEsol's correction for the images takes the new dipole too. At first r²SCAN gave 291.84 eV.", "doubt": "Its energy was slow to settle, probably as electrons drifted into a level that the hole pulls down. So every functional's value may include some or all of that transfer, and a measured line may be split, or lie higher. ", "binding_energy_eV": {"r²SCAN": 292.03, "HSE06": 292.34, "PBEsol": 291.82}, "shifts": [{"from": "free benzaldehyde's C bonded to H, O and C", "eV": {"r²SCAN": -1.0, "HSE06": -0.9, "PBEsol": -1.16}, "final-state_part_in_r²SCAN_eV": -1.63}], "in_r²SCAN": {"bader_charge_without_and_with_the_hole_e": [0.92, -0.18], "species'_gain_of_bader_electrons_with_the_hole": 0.29, "correction_for_the_hole's_images_already_included_eV": 2.69}}, {"line": "C 1s", "atom": "C3", "which_is": "C in benzaldehyde, bonded to 3 C", "atoms_like_it_with_itself": 1, "bond_lengths_ang": {"C": [1.4, 1.4, 1.45]}, "height_over_the_clean_face's_outermost_heavy_atom_ang": -0.4, "binding_energy_eV": {"r²SCAN": 290.16, "HSE06": 290.23, "PBEsol": 290.16}, "shifts": [{"from": "free benzaldehyde's C bonded to 3 C", "eV": {"HSE06": -0.6, "PBEsol": -0.73}, "initial-state_part_in_r²SCAN_eV": 0.48, "final-state_part_in_r²SCAN_eV": -1.11}], "in_r²SCAN": {"bader_charge_without_and_with_the_hole_e": [0.0, -1.26], "species'_gain_of_bader_electrons_with_the_hole": 0.14, "correction_for_the_hole's_images_already_included_eV": 2.85}}, {"line": "C 1s", "atom": "C4", "which_is": "C in benzaldehyde, bonded to H and 2 C", "atoms_like_it_with_itself": 5, "bond_lengths_ang": {"H": [1.08], "C": [1.38, 1.4]}, "height_over_the_clean_face's_outermost_heavy_atom_ang": 0.2, "doubt": "Its energy was slow to settle, probably as electrons drifted into a level that the hole pulls down. So every functional's value may include some or all of that transfer, and a measured line may be split, or lie higher. ", "binding_energy_eV": {"r²SCAN": 290.0, "HSE06": 290.11, "PBEsol": 289.98}, "shifts": [{"from": "free benzaldehyde's C bonded to H and 2 C (the one at 290.63 eV in r²SCAN, 1.38 and 1.40 Å from its heavy neighbours)", "eV": {"HSE06": -0.58, "PBEsol": -0.74}, "initial-state_part_in_r²SCAN_eV": 0.5, "final-state_part_in_r²SCAN_eV": -1.13}], "in_r²SCAN": {"bader_charge_without_and_with_the_hole_e": [-0.13, -1.25], "species'_gain_of_bader_electrons_with_the_hole": 0.15, "range_of_the_like_atoms'_initial-state_shifts_from_this_one_eV": [-0.18, 0.05], "correction_for_the_hole's_images_already_included_eV": 2.88}}, {"line": "Hf 4f7/2", "atom": "Hf5", "which_is": "surface Hf bonded to 6 O, and to O of the species", "atoms_like_it_with_itself": 1, "bond_lengths_ang": {"O": [2.01, 2.07, 2.07, 2.11, 2.22, 2.28], "species O": [2.36]}, "height_over_the_clean_face's_outermost_heavy_atom_ang": -3.3, "binding_energy_eV": {"r²SCAN": 20.8, "HSE06": 20.79, "PBEsol": 20.44}, "shifts": [{"from": "the substrate's own line", "eV": {"r²SCAN": 0.27, "HSE06": 0.29, "PBEsol": 0.25}, "initial-state_part_in_r²SCAN_eV": 0.2, "final-state_part_in_r²SCAN_eV": 0.07}], "in_r²SCAN": {"bader_charge_without_and_with_the_hole_e": [2.64, 2.79], "correction_for_the_hole's_images_already_included_eV": 2.44}}], "agreement_of_the_functionals": {"shifts_whose_sign_they_agree_on": 6, "shifts_whose_sign_they_disagree_on": 0, "their_mean_span": "0.15 eV, or 16% of the shifts' mean size"}, "clean_face's_top_atoms'_binding_energies_in_r²SCAN_eV": ["O bonded to H and 2 Hf, 2.6 Å deep: 535.39", "O bonded to H and 2 Hf, 1.3 Å deep: 536.52", "Hf bonded to 6 O, 3.3 Å deep: 20.79", "O bonded to H and Hf, 1.5 Å deep: 535.20", "Hf bonded to 7 O, 3.3 Å deep: 20.74", "O bonded to 3 Hf, 3.4 Å deep: 534.43", "O bonded to 4 Hf, 3.5 Å deep: 533.94", "O bonded to 4 Hf, 3.2 Å deep: 534.44"], "structure": {"about": "In Å, with z along the outward normal. The atoms with lines are numbered, and the rest of the species and the slab's nearest atoms follow.", "cell_ang": [[11.045, 0.0, 0.0], [-0.301, 10.819, 0.0], [0.0, 0.0, 25.0]], "atoms": ["O1 0.00 0.00 0.00", "C2 -0.35 1.16 0.24", "C3 0.41 2.07 1.08", "C4 1.63 1.73 1.66", "Hf5 -0.76 -1.36 -1.78", "C 2.32 2.67 2.39", "C 1.81 3.96 2.54", "C 0.59 4.31 1.97", "C -0.11 3.36 1.25", "H -1.26 1.56 -0.21", "H 2.03 0.73 1.50", "H 3.28 2.42 2.85", "H 2.37 4.70 3.10", "H 0.20 5.32 2.07", "H -1.07 3.60 0.80", "O -1.71 -1.89 -3.46", "O 0.15 0.18 -2.81", "O 1.25 -1.85 -1.65", "O -2.28 -1.71 -0.35", "O -2.16 0.35 -1.92", "O -0.46 -3.60 -2.14", "H -7.04 2.63 0.58", "H -2.81 -7.25 2.03", "H -2.35 -5.27 0.55", "O -3.67 1.25 0.60", "O -2.50 -7.08 -1.15", "O -0.41 3.15 -2.19", "H -2.39 -2.65 -0.10", "O -1.74 -4.77 -0.01", "O -3.51 -6.86 1.50", "Hf -0.97 -5.66 -1.63", "H -3.53 1.20 1.55", "O -6.36 2.04 0.24", "H -2.59 -7.50 -2.08", "Hf -3.80 -0.23 -0.95", "Hf -1.22 1.59 -3.42", "Hf 2.08 -0.48 -3.04", "O 1.06 -5.53 -1.39", "Hf -1.03 -3.63 -4.24"]}, "run_times": ["the ground state of a slab in VASP, in PBEsol and then r²SCAN and then HSE06, with its answer to a field (119 atoms): 1,725 s on 16 vCPUs (AMD EPYC).", "a core hole of a slab in VASP, in PBEsol and then r²SCAN and then HSE06, 5 runs (119 atoms): 1,277 to 2,095 s each on 16 vCPUs (AMD EPYC, Intel Xeon).", "a core hole of a slab in VASP, in r²SCAN and then HSE06 (119 atoms): 1,956 s on 16 vCPUs (AMD EPYC)."]}